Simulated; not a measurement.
{"formula": "CdGeAsP", "space_group": "Cc", "property": "infrared spectrum", "method": {"name": "r²SCAN, from the harmonic vibrations at Γ and the Born charges", "program": "dft", "known_error": "In our tests of r²SCAN on 200 measured infrared and Raman lines of 41 crystals, half of the frequencies were within 1.6% and nine in ten within 7%, soft ones worst, but no intensity was compared with a measurement."}, "notes": ["By symmetry, the optical modes are 10A′ + 11A″, seen in both Raman and infrared spectra.", "Only a few kinds of bond are examined in naming a mode's motion, so it may also stretch others.", "The lines are at their harmonic, transverse frequencies. Stability away from Γ wasn't calculated. Intensities are areas, averaged over directions and for a mole of the formula as it's written. A relative one has the largest as 100. Brackets give the direction of the field that is absorbed. Only the main shares of the kinetic energy are given."], "caution": "Some of these results are doubtful; see the notes after them.", "structure": {"cell": {"a": 8.302, "b": 8.304, "c": 6.871, "beta": 126.49}, "sites": [["Cd", "4a", 0, 0.1343, 0], ["Ge", "4a", 0.0128, 0.3795, 0.5005], ["As", "4a", 0.1481, 0.1378, 0.7493], ["P", "4a", 0.1182, 0.3931, 0.2513]], "relaxed_in": "r²SCAN", "starting_structure": "a calculated one from the Open Quantum Materials Database"}, "values": {"infrared_active_lines": 21, "strongest_line_cm-1": 367, "its_intensity_km_per_mol": 174, "total_intensity_km_per_mol": 970, "highest_polar_longitudinal_frequency_cm-1": 378, "lines": [{"frequency_cm-1": 55, "symmetry": "A″ (∥ b)", "relative_intensity": 0, "raman_active": true, "kinetic_energy": "Cd 69%, As 20%"}, {"frequency_cm-1": 55, "symmetry": "A′ (⊥ b)", "relative_intensity": 0, "raman_active": true, "kinetic_energy": "Cd 68%, As 17%"}, {"frequency_cm-1": 79, "symmetry": "A″ (∥ b)", "relative_intensity": 0, "raman_active": true, "kinetic_energy": "Cd 81%"}, {"frequency_cm-1": 80, "symmetry": "A′ (⊥ b)", "relative_intensity": 0, "raman_active": true, "kinetic_energy": "Cd 49%, Ge 32%"}, {"frequency_cm-1": 106, "symmetry": "A″ (∥ b)", "relative_intensity": 3, "raman_active": true, "kinetic_energy": "Ge 41%, Cd 29%, As 24%"}, {"frequency_cm-1": 107, "symmetry": "A′ (⊥ b)", "relative_intensity": 4, "raman_active": true, "kinetic_energy": "Ge 48%, Cd 28%"}, {"frequency_cm-1": 162, "symmetry": "A″ (∥ b)", "relative_intensity": 13, "raman_active": true, "kinetic_energy": "Cd 39%, Ge 36%, As 23%"}, {"frequency_cm-1": 163, "symmetry": "A′ (⊥ b)", "relative_intensity": 13, "raman_active": true, "kinetic_energy": "Cd 39%, Ge 36%, As 23%"}, {"frequency_cm-1": 192, "symmetry": "A″ (∥ b)", "relative_intensity": 9, "raman_active": true, "kinetic_energy": "As 80%, Cd 19%"}, {"frequency_cm-1": 196, "symmetry": "A′ (⊥ b)", "relative_intensity": 33, "raman_active": true, "kinetic_energy": "As 71%, Cd 25%"}, {"frequency_cm-1": 209, "symmetry": "A″ (∥ b)", "relative_intensity": 0, "raman_active": true, "kinetic_energy": "Ge 68%, Cd 16%"}, {"frequency_cm-1": 224, "symmetry": "A′ (⊥ b)", "relative_intensity": 4, "raman_active": true, "kinetic_energy": "As 56%, Ge 31%", "motion": "stretches Ge–As"}, {"frequency_cm-1": 235, "symmetry": "A″ (∥ b)", "relative_intensity": 3, "raman_active": true, "kinetic_energy": "As 66%, Ge 25%", "motion": "stretches Ge–As"}, {"frequency_cm-1": 255, "symmetry": "A″ (∥ b)", "relative_intensity": 16, "raman_active": true, "kinetic_energy": "Ge 53%, As 44%", "motion": "stretches Ge–As"}, {"frequency_cm-1": 265, "symmetry": "A′ (⊥ b)", "relative_intensity": 45, "raman_active": true, "kinetic_energy": "As 53%, Ge 47%", "motion": "stretches Ge–As"}, {"frequency_cm-1": 286, "symmetry": "A′ (⊥ b)", "relative_intensity": 87, "raman_active": true, "kinetic_energy": "P 85%"}, {"frequency_cm-1": 288, "symmetry": "A″ (∥ b)", "relative_intensity": 38, "raman_active": true, "kinetic_energy": "P 91%"}, {"frequency_cm-1": 326, "symmetry": "A′ (⊥ b)", "relative_intensity": 78, "raman_active": true, "kinetic_energy": "P 77%, Ge 21%", "motion": "stretches Ge–P"}, {"frequency_cm-1": 347, "symmetry": "A″ (∥ b)", "relative_intensity": 97, "raman_active": true, "kinetic_energy": "P 78%, Ge 20%", "motion": "stretches Ge–P"}, {"frequency_cm-1": 352, "symmetry": "A″ (∥ b)", "relative_intensity": 14, "raman_active": true, "kinetic_energy": "P 85%", "motion": "stretches Ge–P"}, {"frequency_cm-1": 367, "symmetry": "A′ (⊥ b)", "relative_intensity": 100, "raman_active": true, "kinetic_energy": "P 77%, Ge 22%", "motion": "stretches Ge–P"}]}, "ground_state": {"method": "r²SCAN", "program": "dft", "energy_above_hull_meV_per_atom": 3, "magnetic_order": "none"}, "notes_on_the_results": {"notes": ["The second strongest line, at 347 cm⁻¹, is 97% as strong as the strongest, so a small error could make them change places.", "The Born charges, as means over directions and each element's atoms, are 2.11 for Cd, 2.14 for Ge, −1.89 for As and −2.35 for P.", "The remaining notes are on the crystal's structure and ground state.", "At its size, the gap in r²SCAN is typically 20 to 40% too narrow, by our tests, and can be under half the real one."]}, "run_times": {"this_property": ["r²SCAN DFPT Γ-point phonons, permittivity and Born charges with their ground state (8 atoms, 200 k-points, further k-points of its own for the field's response): 4.7 min on 16 vCPUs (AMD EPYC)."]}}